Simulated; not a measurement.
{"formula": "CaMoO4", "space_group": "I4_1/a", "property": "large polarons", "method": {"name": "r²SCAN, by Fröhlich's model and Feynman's solution of it, from the band masses, the Born charges and the vibrations at Γ", "program": "dft", "known_error": "In our tests on six simple semiconductors and halides, the electrons' coupling lay within 20% of the value that follows from measurements in five (listed by Devreese, arXiv:cond-mat/0004497) and was half of it in CuCl (whose measured phonon we took from memory), and holes, edges of d or f bands and compounds of Pb, Bi or Po weren't tested."}, "notes": ["Masses are in electron masses, at the polar phonons' energy from each band edge, and α is the Fröhlich coupling. The model leaves out short-range forces, which can trap a carrier whatever its α.", "The remaining notes are on the crystal's structure and ground state.", "In a wide-gap oxide of Ti, V, Nb, Ta, Mo or W, the gap in r²SCAN is typically 0 to 15% below the measured edge of absorption, by our tests."], "caution": "Some of these results are doubtful; see the notes after them.", "values": {"electron_frohlich_coupling": 4.65, "electron_polaron_binding_meV": 300, "electron_polaron_mass_m_e": 11, "hole_frohlich_coupling": 4.64, "hole_polaron_binding_meV": 300, "hole_polaron_mass_m_e": null, "mean_longitudinal_polar_phonon_meV": 60}, "structure": {"origin_choice": 2, "cell": {"a": 5.226, "c": 11.383}, "sites": [["Ca", "4a", 0, 0.25, 0.125], ["Mo", "4b", 0, 0.25, 0.625], ["O", "16f", 0.1506, 0.0075, 0.7097]], "relaxed_in": "r²SCAN", "starting_structure": "a measured one from the Crystallography Open Database"}, "ground_state": {"method": "r²SCAN", "program": "dft", "energy_above_hull_meV_per_atom": 0, "magnetic_order": "none"}, "notes_on_the_results": {"notes": ["ε∞ is 3.75 and ε₀ is 10.9, and 1/ε∞ − 1/ε₀, as a mean over directions, is 0.175. The longitudinal polar modes that screen most lie between 33 and 113 meV. One mean stands for them only roughly.", "Electrons, at Γ: the conductivity mass is 3.0, and α uses ⟨√m⟩² = 2.9. Summed over the polar modes, α is 4.65, and with a mean phonon of 60 meV the length √(ħ/2mω) is 4.6 Å. The polaron is bound by 300 meV, and its mass is 11. So heavy a carrier, with so short a length, may really be a small polaron, which this model doesn't describe.", "Holes, at Γ: the conductivity mass is 3.0, and α uses ⟨√m⟩² = 3.0, over 2 bands. Summed over the polar modes, α is 4.64, and with a mean phonon of 60 meV the length √(ħ/2mω) is 4.6 Å. The polaron is bound by 300 meV, and its mass is 13. With the band's anisotropy, the coupling adds to the polaron's mass, to first order, as α = 5.53 would in a round band. The bands' mixing, which is left out, would make the polaron heavier. By direction and band, the masses run from about 1.1 to 14 or more, so one mass stands for them only roughly. The polaron's mass counts as no value, since at so strong a coupling it rises steeply with any error in α, and the carrier may trap itself.", "Each band within 0.12 eV of an edge is calculated out to 0.4 Å⁻¹ from it, and interpolated smoothly between the calculated directions. The conductivity mass is from the carriers' mean squared speed in those bands, by Boltzmann's weights. Their kT is set to two fifths of the phonons' energy, so that a parabolic band's current would be carried at that energy.", "For the coupling and the range of masses, a band is taken as a parabola in each direction, which understates α and the polaron's mass where it flattens further out. Where it doesn't reach the phonons' energy, the parabola is fitted where it comes nearest to that, and is rough. In the coupling, a split-off band counts by its Boltzmann factor at 300 K, or is left out if it's over 0.04 eV away and flat in some direction. A polaron's mass is the conductivity mass times the factor that Feynman's whole solution gives for the ellipsoid that best fits its band.", "The remaining notes are on the crystal's structure and ground state.", "Learned potentials relaxed some other structures of this formula and put them higher, and DFT didn't calculate them, so one may still be lower."]}, "run_times": {"this_property": ["r²SCAN DFPT Γ-point phonons, permittivity and Born charges with their ground state (12 atoms, 75 k-points): 4.0 min on 16 vCPUs (Intel Xeon).", "r²SCAN single point with band energies (12 atoms, 75 k-points, bands at 49 k-points): 5 s on 4 vCPUs (AMD EPYC).", "Together these used 64 vCPU-minutes."]}}